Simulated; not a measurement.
{"formula": "NiRuGa2", "space_group": "Fm-3m", "property": "relaxed structure and formation energy", "method": {"name": "r²SCAN", "program": "dft", "known_error": "On alloys and other crystals with few anions or none in our tests, it missed measured formation enthalpies by 0.05 eV per atom and volumes by 1.5% on average. Its competing phases and elements may have used any of our builds. Put on one zero, their energies agreed within 0.13 meV per atom in nine of ten, but about one magnetic run in fifty ended in another state."}, "notes": ["A learned potential took the relaxation's first steps, and DFT finished it. No distortion of lower symmetry was looked for, except any that an order of spins or orbitals brings, so the crystal may be unstable against one.", "The hull is built from a list of measured and predicted phases of these elements, in the same method. Most of those were relaxed by a learned potential and then loosely by DFT, which in a few left the potential's cell as it was.", "In our tests the cohesive energies of 22 transition metals missed by 0.4 eV per atom on average, and a compound carries its elements' errors in proportion.", "The states at the Fermi level are averaged over about 0.1 eV.", "The formation energy is relative to ferromagnetic fcc Ni, hcp Ru and α-Ga.", "The relaxed crystal is itself among the listed phases, one from the Materials Project."], "caution": "Some of these results are doubtful; see the notes after them.", "structure": {"cell": {"a": 5.89}, "sites": [["Ni", "4a", 0, 0, 0], ["Ru", "4b", 0.5, 0.5, 0.5], ["Ga", "8c", 0.25, 0.25, 0.25]], "relaxed_in": "r²SCAN", "before_relaxation": {"source": "a calculated one from the Alexandria database", "space_group": "Fm-3m", "cell": {"a": 5.954}, "sites": [["Ni", "4a", 0, 0, 0], ["Ru", "4b", 0.5, 0.5, 0.5], ["Ga", "8c", 0.25, 0.25, 0.25]]}}, "values": {"formation_energy_eV_per_atom": -0.347, "energy_above_hull_meV_per_atom": 59, "cohesive_energy_eV_per_atom": 4.5, "band_gap_eV": 0.0, "states_at_fermi_level_per_eV_per_atom": 0.44, "unenhanced_sommerfeld_coefficient_mJ_per_K2_per_mol_of_atoms": 1.04, "density_g_per_cm3": 9.73, "volume_Å3_per_atom": 12.77, "magnetic_order": "none", "dimensions_of_bonding": 3, "is_polar": false, "nearest_neighbours_Å": {"Ni–Ga": 2.55, "Ru–Ga": 2.55}, "neighbours": {"Ni": "8 Ga at 2.55 Å and 6 Ru at 2.94 Å", "Ru": "8 Ga at 2.55 Å and 6 Ni at 2.94 Å", "Ga": "4 Ni at 2.55 Å, 4 Ru at 2.55 Å and 6 Ga at 2.94 Å"}, "lowest_mixture_of_other_formulas": [{"formula": "NiRu2Ga3", "space_group": "Cmmm", "share_of_atoms": 0.75, "formation_energy_eV_per_atom": -0.408, "structure_is_by_analogy": true}, {"formula": "NiGa", "space_group": "P6/mmm", "share_of_atoms": 0.25, "formation_energy_eV_per_atom": -0.402, "structure_is_by_analogy": true}], "energy_above_that_mixture_meV_per_atom": 59}, "notes_on_the_results": {"notes": ["Another structure of this formula, one from OQMD in space group P4/mmm, lies 50 meV per atom below the crystal. That structure has a formation energy of −0.397 eV per atom and 12.8 Å³ per atom, and is listed with 4 atoms in its primitive cell. On its own mesh of k-points, that structure's gap is zero in r²SCAN.", "The NiGa in the mixture lies 41 meV per atom below a measured form, which is in space group Pm-3m (COD 1523760).", "No lower state came from starting with parallel or opposed spins."]}, "run_times": {"relaxation_and_ground_state": ["The learned potential PET-OMat, first guess at the structure, which DFT may not use (4 atoms): 7 s on 4 vCPUs (AMD EPYC).", "r²SCAN single point, 8 runs: from 4 s (4 atoms, 864 k-points, light settings) to 19 s (8 atoms, 432 k-points, spin-polarised, light settings) on 4 vCPUs (Intel Xeon), summing to 82 s.", "r²SCAN relaxation, 2 runs (4 atoms): 19 s (9×9×9 k-mesh, 5 steps) and 20 s (16×16×16 k-mesh, 4 steps) on 4 vCPUs (Intel Xeon).", "r²SCAN single point with band energies (4 atoms, 1,024 k-points, bands at 145 k-points): 13 s on 4 vCPUs (Intel Xeon).", "Together these used 9.4 vCPU-minutes."]}}